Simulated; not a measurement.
{"formula": "La7Zn3N2", "space_group": "Cmmm", "property": "plasma frequency and Fermi velocity", "method": {"name": "r²SCAN", "program": "The DFT code and BoltzTraP2 26.3.1", "known_error": "In our tests on 28 metals, its plasma frequencies missed the measured ones by 13% in the median and were mostly too high, most of all in the magnets Fe and FeSn, at 1.7 and 2.6 times the measured."}, "notes": ["BoltzTraP2 interpolated the bands from 837 irreducible k-points. The sums over the Fermi surface are at 300 K, without spin–orbit coupling. The plasma frequency is Drude's, unscreened. All electrons are taken to have one mean free path λ, which isn't calculated. Correlations that make electrons heavier are left out."], "structure": {"cell": {"a": 5.087, "b": 24.334, "c": 5.035}, "sites": [["La", "2a", 0, 0, 0], ["La", "4i", 0, 0.2071, 0], ["La", "4i", 0, 0.3998, 0], ["La", "4j", 0, 0.1053, 0.5], ["Zn", "2c", 0.5, 0, 0.5], ["Zn", "4j", 0, 0.2992, 0.5], ["N", "4i", 0, 0.106, 0]], "relaxed_in": "r²SCAN", "starting_structure": "a calculated one from the Alexandria database"}, "values": {"plasma_frequency_eV": 2.99, "rms_fermi_velocity_1e5_m_per_s": 3.72, "resistivity_times_mean_free_path_1e-16_ohm_m2": 21.4, "lowest_plasma_frequency_eV": 2.5, "highest_plasma_frequency_eV": 3.55, "resistivity_times_mean_free_path_along_best_axis_1e-16_ohm_m2": 16.1, "resistivity_times_mean_free_path_along_worst_axis_1e-16_ohm_m2": 30.8}, "ground_state": {"method": "r²SCAN", "program": "dft", "energy_above_hull_meV_per_atom": 75, "magnetic_order": "none"}, "notes_on_the_results": {"notes": ["The plasma frequency is 3.55 eV along a, 2.83 along c and 2.50 along b, with a root mean square of 2.99. On their own k-mesh, these sums have 0.64 states per eV and atom at the Fermi level.", "The resistivity times λ is 16.1 × 10⁻¹⁶ Ω m² along a, 21.9 along c and 30.8 along b, with a harmonic mean of 21.4."]}, "run_times": {"this_property": ["r²SCAN single point with band energies, 7 runs (12 atoms, 144 k-points): from 16 s (bands at 60 k-points) to 49 s (bands at 837 k-points) on 16 vCPUs (AMD EPYC), summing to 3.9 min.", "BoltzTraP2, band interpolation and Boltzmann transport, 4 runs (12 atoms, 10 bands): from 2 s (60 irreducible k-points) to 5 s (837 irreducible k-points) on 4 vCPUs (AMD EPYC), summing to 14 s.", "Together these used 63 vCPU-minutes."]}}